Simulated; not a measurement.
{"formula": "C16H14Ag2CuN6", "space_group": "C2/c", "property": "band gap", "method": {"name": "HSE06, without phonons or spin–orbit coupling", "program": "dft", "known_error": "In our tests on 44 magnetic insulators of 3d metals, HSE06 missed the measured gap, mostly an edge of absorption, by 0.7 eV on average, and was usually too wide."}, "notes": ["HSE06's band edges were sought on its k-mesh, at points where the ground state's bands lie at or near their edges, and where its own levels pointed to a narrower gap. So a place that symmetry doesn't fix is usually taken from those bands, and is only rough.", "Excitations within a partly filled d shell can absorb light far below this gap.", "Coordinates of k are in the reciprocal axes of the conventional cell.", "The remaining notes are on the crystal's structure and ground state.", "r²SCAN+rVV10 can choose the wrong magnetic order, or give one to a crystal that really has none."], "caution": "The crystal's structure or ground state is in some doubt; see the notes after the results.", "values": {"band_gap_eV": 2.98, "gap_type": "direct", "valence_top_at": "near k = (0.34, 0.04, −0.34)", "conduction_bottom_at": "near k = (0.34, 0.04, −0.34)", "least_direct_gap_eV": 2.98, "sizes_of_the_largest_moments_within_atomic_spheres_μB": {"Cu": 0.74}}, "structure": {"cell": {"a": 11.252, "b": 17.668, "c": 9.468, "beta": 107.55}, "sites": [["Cu", "4e", 0, 0.0749, 0.25], ["Ag", "4c", 0.25, 0.25, 0], ["Ag", "4e", 0, 0.7833, 0.25], ["C", "4e", 0, 0.6684, 0.25], ["C", "4e", 0, 0.8987, 0.25], ["C", "8f", 0.0891, 0.4008, 0.1255], ["C", "8f", 0.1598, 0.1822, 0.1082], ["C", "8f", 0.1706, 0.1469, 0.5091], ["C", "8f", 0.183, 0.0173, 0.5303], ["C", "8f", 0.1851, 0.4074, 0.2731], ["C", "8f", 0.2268, 0.478, 0.3334], ["C", "8f", 0.2391, 0.344, 0.3558], ["N", "4e", 0, 0.6026, 0.25], ["N", "4e", 0, 0.9644, 0.25], ["N", "8f", 0.1068, 0.1441, 0.1687], ["N", "8f", 0.1322, 0.0786, 0.4519], ["H", "8f", 0.0219, 0.447, 0.1077], ["H", "8f", 0.0398, 0.3468, 0.1121], ["H", "8f", 0.1323, 0.4044, 0.0364], ["H", "8f", 0.1267, 0.1952, 0.4436], ["H", "8f", 0.1494, 0.0369, 0.9818], ["H", "8f", 0.1875, 0.4704, 0.7765], ["H", "8f", 0.2116, 0.2874, 0.3149]], "relaxed_in": "r²SCAN+rVV10", "starting_structure": "a measured one from the Crystallography Open Database"}, "ground_state": {"method": "r²SCAN+rVV10", "program": "dft", "energy_above_hull_meV_per_atom": 278, "band_gap_eV": 1.21, "magnetic_order": "ferromagnetic", "kind_of_order_is_decided_in_this_method": false}, "notes_on_the_results": {"notes": ["Both edges belong to the minority spin.", "The conduction bands are as low at Γ, to within 0.01 eV.", "The remaining notes are on the crystal's structure and ground state.", "Its volume ends 6% smaller than in the measured structure from which it began.", "The magnetic order is undecided, since the lowest states are too close to rank with confidence."]}, "run_times": {"this_property": ["HSE06 single point with band energies (78 atoms, 12 k-points, bands at 5 k-points, spin-polarised): 2.5 min on 32 vCPUs (AMD EPYC)."]}}